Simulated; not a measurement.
{"series": "Ions by the loss of H from CHF2X, in the gas", "what_changes": "the ligand X", "about": "These values are gathered from the members' own records, and the series may have further members that aren't given here. A pair of members is compared in the methods that have both. The methods disagree on it if two put it in opposite orders, each by more than any stated margin, and it's otherwise too close to tell if one is within that margin. Signs are counted likewise. A percentage is null where the mean size is within the margin. Agreement between methods doesn't show that they're right.", "quantities": [{"quantity": "the threshold at 0 K of dissociative attachment, with the electron on what is lost, in eV", "methods_and_checks": ["A threshold is the least energy that an electron has to bring for the parts at rest, with no barrier or resonance calculated, and a negative one means that the step gives out energy. Single points in PySCF, in a triple-zeta basis with diffuse functions (quadruple zeta for CCSD(T)), on ωB97X-D3(BJ) structures, with a shared spin–orbit shift and, unless the value is vertical, zero-point energy. A member may never have been made. Each ion has the lowest form that any start reached. Other isomers weren't searched for, and may lie lower. Thresholds of attachment aren't checked against measurements."], "members": [{"member": "e⁻ + CHF2Cl → CF2Cl + H⁻ (X = Cl)", "ωB97M-V": 3.55, "PBE0-D3(BJ)": 3.53, "r²SCAN-D4": 3.38, "B2GP-PLYP-D3(BJ)": 3.7, "CCSD(T)": 3.61}, {"member": "e⁻ + CHF2Br → CF2Br + H⁻ (X = Br)", "ωB97M-V": 3.51, "PBE0-D3(BJ)": 3.5, "r²SCAN-D4": 3.34, "B2GP-PLYP-D3(BJ)": 3.66, "CCSD(T)": 3.56}, {"member": "e⁻ + CHF2I → CF2I + H⁻ (X = I)", "ωB97M-V": 3.41, "PBE0-D3(BJ)": 3.41, "r²SCAN-D4": 3.25, "B2GP-PLYP-D3(BJ)": 3.57, "CCSD(T)": 3.46}], "agreement": {"margin": 0.05, "all methods": {"on_each_member's_sign": {"agree": 3, "disagree": 0}, "on_each_pair's_order": {"agree": 2, "disagree": 0, "too_close_to_tell": 1}}, "PBE0-D3(BJ) against ωB97M-V": {"on_each_member's_sign": {"agree": 3, "disagree": 0}, "on_each_pair's_order": {"agree": 2, "disagree": 0, "too_close_to_tell": 1}, "mean_difference": -0.01, "mean_absolute_difference_as_percent_of_the_mean_size": 0.3, "mean_absolute_difference_in_changes_between_members_as_percent_of_their_mean_size": 14.3}, "r²SCAN-D4 against ωB97M-V": {"on_each_member's_sign": {"agree": 3, "disagree": 0}, "on_each_pair's_order": {"agree": 2, "disagree": 0, "too_close_to_tell": 1}, "mean_difference": -0.167, "mean_absolute_difference_as_percent_of_the_mean_size": 4.8, "mean_absolute_difference_in_changes_between_members_as_percent_of_their_mean_size": 7.1}, "B2GP-PLYP-D3(BJ) against ωB97M-V": {"on_each_member's_sign": {"agree": 3, "disagree": 0}, "on_each_pair's_order": {"agree": 2, "disagree": 0, "too_close_to_tell": 1}, "mean_difference": 0.153, "mean_absolute_difference_as_percent_of_the_mean_size": 4.4, "mean_absolute_difference_in_changes_between_members_as_percent_of_their_mean_size": 7.1}, "CCSD(T) against ωB97M-V": {"on_each_member's_sign": {"agree": 3, "disagree": 0}, "on_each_pair's_order": {"agree": 2, "disagree": 0, "too_close_to_tell": 1}, "mean_difference": 0.0533, "mean_absolute_difference_as_percent_of_the_mean_size": 1.5, "mean_absolute_difference_in_changes_between_members_as_percent_of_their_mean_size": 7.1}}}, {"quantity": "the threshold at 0 K of dissociative ionisation, in eV", "methods_and_checks": ["A threshold is the least energy that an electron has to bring for the parts at rest, with no barrier or resonance calculated, and a negative one means that the step gives out energy. Single points in PySCF, in a triple-zeta basis with diffuse functions (quadruple zeta for CCSD(T)), on ωB97X-D3(BJ) structures, with a shared spin–orbit shift and, unless the value is vertical, zero-point energy. A member may never have been made. Each ion has the lowest form that any start reached. Other isomers weren't searched for, and may lie lower. The check that follows covers only the members that are marked as within it. On 16 measured thresholds of dissociative ionisation (of halomethanes, three hydrides and three carbonyls), ωB97M-V is off by a mean of 0.25 eV (2.1%), which passes the limit of 3% that was set beforehand, as do its trends."], "members": [{"member": "e⁻ + CHF2Cl → CF2Cl⁺ + H + 2 e⁻ (X = Cl)", "note": "It's within the check.", "ωB97M-V": 12.69, "PBE0-D3(BJ)": 12.65, "r²SCAN-D4": 12.62, "B2GP-PLYP-D3(BJ)": 12.72, "CCSD(T)": 12.83}, {"member": "e⁻ + CHF2Br → CF2Br⁺ + H + 2 e⁻ (X = Br)", "note": "It's within the check.", "ωB97M-V": 12.53, "PBE0-D3(BJ)": 12.49, "r²SCAN-D4": 12.45, "B2GP-PLYP-D3(BJ)": 12.54, "CCSD(T)": 12.65}, {"member": "e⁻ + CHF2I → CF2I⁺ + H + 2 e⁻ (X = I)", "note": "It's within the check.", "ωB97M-V": 12.19, "PBE0-D3(BJ)": 12.14, "r²SCAN-D4": 12.1, "B2GP-PLYP-D3(BJ)": 12.16, "CCSD(T)": 12.26}], "agreement": {"margin": 0.05, "all methods": {"on_each_member's_sign": {"agree": 3, "disagree": 0}, "on_each_pair's_order": {"agree": 3, "disagree": 0}}, "PBE0-D3(BJ) against ωB97M-V": {"on_each_member's_sign": {"agree": 3, "disagree": 0}, "on_each_pair's_order": {"agree": 3, "disagree": 0}, "mean_difference": -0.0433, "mean_absolute_difference_as_percent_of_the_mean_size": 0.3, "mean_absolute_difference_in_changes_between_members_as_percent_of_their_mean_size": 2.0}, "r²SCAN-D4 against ωB97M-V": {"on_each_member's_sign": {"agree": 3, "disagree": 0}, "on_each_pair's_order": {"agree": 3, "disagree": 0}, "mean_difference": -0.08, "mean_absolute_difference_as_percent_of_the_mean_size": 0.6, "mean_absolute_difference_in_changes_between_members_as_percent_of_their_mean_size": 4.0}, "B2GP-PLYP-D3(BJ) against ωB97M-V": {"on_each_member's_sign": {"agree": 3, "disagree": 0}, "on_each_pair's_order": {"agree": 3, "disagree": 0}, "mean_difference": 0.00333, "mean_absolute_difference_as_percent_of_the_mean_size": 0.2, "mean_absolute_difference_in_changes_between_members_as_percent_of_their_mean_size": 12.0}, "CCSD(T) against ωB97M-V": {"on_each_member's_sign": {"agree": 3, "disagree": 0}, "on_each_pair's_order": {"agree": 3, "disagree": 0}, "mean_difference": 0.11, "mean_absolute_difference_as_percent_of_the_mean_size": 0.9, "mean_absolute_difference_in_changes_between_members_as_percent_of_their_mean_size": 14.0}}}, {"quantity": "the threshold at 0 K of dissociative attachment, with the electron on what remains, in eV", "methods_and_checks": ["A threshold is the least energy that an electron has to bring for the parts at rest, with no barrier or resonance calculated, and a negative one means that the step gives out energy. Single points in PySCF, in a triple-zeta basis with diffuse functions (quadruple zeta for CCSD(T)), on ωB97X-D3(BJ) structures, with a shared spin–orbit shift and, unless the value is vertical, zero-point energy. A member may never have been made. Each ion has the lowest form that any start reached. Other isomers weren't searched for, and may lie lower. Thresholds of attachment aren't checked against measurements."], "members": [{"member": "e⁻ + CHF2Cl → CF2Cl⁻ + H (X = Cl)", "ωB97M-V": 2.23, "PBE0-D3(BJ)": 2.31, "r²SCAN-D4": 2.18, "B2GP-PLYP-D3(BJ)": 2.27, "CCSD(T)": 2.29}, {"member": "e⁻ + CHF2Br → CF2Br⁻ + H (X = Br)", "ωB97M-V": 1.94, "PBE0-D3(BJ)": 2.03, "r²SCAN-D4": 1.9, "B2GP-PLYP-D3(BJ)": 1.99, "CCSD(T)": 1.99}, {"member": "e⁻ + CHF2I → CF2I⁻ + H (X = I)", "ωB97M-V": 1.62, "PBE0-D3(BJ)": 1.74, "r²SCAN-D4": 1.63, "B2GP-PLYP-D3(BJ)": 1.71, "CCSD(T)": 1.69}], "agreement": {"margin": 0.05, "all methods": {"on_each_member's_sign": {"agree": 3, "disagree": 0}, "on_each_pair's_order": {"agree": 3, "disagree": 0}}, "PBE0-D3(BJ) against ωB97M-V": {"on_each_member's_sign": {"agree": 3, "disagree": 0}, "on_each_pair's_order": {"agree": 3, "disagree": 0}, "mean_difference": 0.0967, "mean_absolute_difference_as_percent_of_the_mean_size": 5.0, "mean_absolute_difference_in_changes_between_members_as_percent_of_their_mean_size": 6.6}, "r²SCAN-D4 against ωB97M-V": {"on_each_member's_sign": {"agree": 3, "disagree": 0}, "on_each_pair's_order": {"agree": 3, "disagree": 0}, "mean_difference": -0.0267, "mean_absolute_difference_as_percent_of_the_mean_size": 1.7, "mean_absolute_difference_in_changes_between_members_as_percent_of_their_mean_size": 9.8}, "B2GP-PLYP-D3(BJ) against ωB97M-V": {"on_each_member's_sign": {"agree": 3, "disagree": 0}, "on_each_pair's_order": {"agree": 3, "disagree": 0}, "mean_difference": 0.06, "mean_absolute_difference_as_percent_of_the_mean_size": 3.1, "mean_absolute_difference_in_changes_between_members_as_percent_of_their_mean_size": 8.2}, "CCSD(T) against ωB97M-V": {"on_each_member's_sign": {"agree": 3, "disagree": 0}, "on_each_pair's_order": {"agree": 3, "disagree": 0}, "mean_difference": 0.06, "mean_absolute_difference_as_percent_of_the_mean_size": 3.1, "mean_absolute_difference_in_changes_between_members_as_percent_of_their_mean_size": 3.3}}}]}